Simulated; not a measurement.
{"formula": "Rb3NaCe3S8", "space_group": "R-3m", "property": "relaxed structure and formation energy", "method": {"name": "r²SCAN+rVV10", "program": "dft", "known_error": "On compounds with a large volume per atom in our tests, it missed measured formation enthalpies by 0.06 eV per atom and volumes by 1.7% on average. Its competing phases and elements may have used any of our builds. Put on one zero, their energies agreed within 0.13 meV per atom in nine of ten, but about one magnetic run in fifty ended in another state."}, "notes": ["A learned potential took the relaxation's first steps, and DFT finished it. No distortion of lower symmetry was looked for, except any that an order of spins or orbitals brings, so the crystal may be unstable against one.", "The hull is built from a list of measured and predicted phases of these elements, in the same method. Most of those were relaxed by a learned potential and then loosely by DFT, which in a few left the potential's cell as it was.", "A label such as S1 counts that element's sites, in the structure's order.", "The formation energy is relative to bcc Rb, bcc Na, fcc Ce and orthorhombic S₈.", "Our list of phases has no other structure of this formula, so none was compared.", "r²SCAN leaves the 4f electron of trivalent Ce at the Fermi level, which can make an insulator a metal. A partly filled 4f shell has several states in r²SCAN, and a calculation can end in one that is up to 0.1 eV per atom above the lowest.", "The gap in r²SCAN+rVV10 is typically 20 to 30% too narrow, by our tests."], "caution": "Some of these results are doubtful; see the notes after them.", "values": {"formation_energy_eV_per_atom": -1.813, "energy_above_hull_meV_per_atom": 68, "cohesive_energy_eV_per_atom": 4.56, "band_gap_eV": 1.12, "gap_is_direct": false, "least_direct_gap_eV": 1.14, "density_g_per_cm3": 3.6, "volume_Å3_per_atom": 29.39, "magnetic_order": "none", "dimensions_of_bonding": 3, "is_polar": false, "nearest_neighbours_Å": {"Ce–S": 2.71, "Na–S": 2.9, "Rb–S": 3.29}, "neighbours": {"Rb": "6 S (2 at 3.29 and 4 at 3.39 Å) [RbS₆ octahedron, angles 76 to 104°]", "Na": "6 S at 2.90 Å [NaS₆ octahedron, angles 82 to 98°]", "Ce": "6 S (4 at 2.71 and 2 at 2.80 Å) [CeS₆ octahedron, angles 84 to 96°]", "S1": "3 Ce at 2.80 Å and 3 Rb at 3.29 Å", "S2": "2 Ce at 2.71 Å, 1 Na at 2.90 Å and 2 Rb at 3.39 Å"}, "lowest_mixture_of_other_formulas": [{"formula": "Rb3NaCe2S6", "space_group": "C2/m", "share_of_atoms": 0.444, "formation_energy_eV_per_atom": -1.821, "structure_is_from": "Alexandria"}, {"formula": "RbCeS2", "space_group": "R-3m", "share_of_atoms": 0.267, "formation_energy_eV_per_atom": -2.128, "structure_is_from": "the Materials Project"}, {"formula": "RbCe2S6", "space_group": "Immm", "share_of_atoms": 0.2, "formation_energy_eV_per_atom": -1.725, "structure_is_by_analogy": true}, {"formula": "Na2CeS3", "space_group": "C2/m", "share_of_atoms": 0.089, "formation_energy_eV_per_atom": -1.79, "structure_is_by_analogy": true}], "energy_above_that_mixture_meV_per_atom": 68}, "structure": {"cell": {"a": 8.208, "c": 22.666}, "sites": [["Rb", "9d", 0.5, 0, 0.5], ["Na", "3a", 0, 0, 0], ["Ce", "9e", 0.5, 0, 0], ["S", "6c", 0, 0, 0.2676], ["S", "18h", 0.1562, 0.8438, 0.6036]], "relaxed_in": "r²SCAN+rVV10", "before_relaxation": {"source": "a calculated one from the Alexandria database", "space_group": "R-3m", "cell": {"a": 8.298, "c": 22.904}, "sites": [["Rb", "9d", 0.5, 0, 0.5], ["Na", "3a", 0, 0, 0], ["Ce", "9e", 0.5, 0, 0], ["S", "6c", 0, 0, 0.2684], ["S", "18h", 0.1551, 0.8449, 0.6047]]}}, "notes_on_the_results": {"notes": ["Through its 6 S, Na shares edges with 6 Ce. Through its 6 S, Ce shares edges with 2 Na and 4 Ce. That count leaves out Rb.", "No moments survive from a start with parallel spins.", "The band gap is indirect, from the zone-boundary point k = (0, 0.5, 1) to the zone-boundary point k = (0, 0, 1.5). The least direct gap lies at the zone-boundary point k = (0, 0.5, 1). Here k is in the reciprocal axes of the conventional cell.", "Its Ce comes out tetravalent, with no moment, which is doubtful in a compound without N, O, F or Cl: in our tests Ce was trivalent in all 30 such compounds that had a gap and a measured structure, though most of their formulas ask for that. So the real crystal, if it exists, may have moments on Ce, and then a narrower gap or none, whatever the method's usual error."]}, "run_times": {"relaxation_and_ground_state": ["The learned potential PET-MAD, first guess at the structure, which DFT may not use (15 atoms): 15 s on 4 vCPUs (AMD EPYC).", "r²SCAN+rVV10 single point, 2 runs (15 atoms): 19 s (25 k-points, spin-polarised) and 21 s (108 k-points) on 4 vCPUs (Intel Xeon).", "r²SCAN+rVV10 relaxation (15 atoms, 25 k-points, 5 steps): 16 s on 16 vCPUs (Intel Xeon).", "r²SCAN+rVV10 single point with band energies, 2 runs (15 atoms, 25 k-points): 13 s (bands at 27 k-points) and 14 s (bands at 36 k-points) on 16 vCPUs (Intel Xeon).", "Together these used 15 vCPU-minutes."]}}